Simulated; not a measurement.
{"formula": "Pd2Cu3Au3", "space_group": "Immm", "property": "relaxed structure and formation energy", "method": {"name": "r²SCAN", "program": "our DFT code", "known_error": "On alloys and other crystals with few anions or none in our tests, it missed measured formation enthalpies by 0.05 eV per atom and volumes by 1.5% on average. Its competing phases and elements may have used any of our builds. Put on one zero, their energies agreed within 0.13 meV per atom in nine of ten, but about one magnetic run in fifty ended in another state."}, "notes": ["A learned potential took the relaxation's first steps, and DFT finished it. No distortion of lower symmetry was looked for, except any that an order of spins or orbitals brings, so the crystal may be unstable against one.", "The values with spin–orbit coupling rest on a further run, with no atom moved. All the others leave it out. In our tests on six compounds, our DFT code and VASP differed by 0.01 eV per atom on average in the coupling's effect on the formation energy.", "The hull is built from a list of measured and predicted phases of these elements, in the same method. Most of those were relaxed by a learned potential and then loosely by DFT, which in a few left the potential's cell as it was.", "In our tests the cohesive energies of 22 transition metals missed by 0.4 eV per atom on average, and a compound carries its elements' errors in proportion.", "The states at the Fermi level are averaged over about 0.1 eV.", "A label such as Cu1 counts that element's sites, in the structure's order.", "The formation energy is relative to fcc Pd (ferromagnetic in r²SCAN, unlike the real metal; the moments lower that metal by about 10 meV per Pd atom), fcc Cu and fcc Au.", "Our list of phases has no other structure of this formula, so none was compared."], "structure": {"cell": {"a": 3.741, "b": 3.985, "c": 15.75}, "sites": [["Pd", "4i", 0, 0, 0.2526], ["Cu", "2a", 0, 0, 0], ["Cu", "4j", 0.5, 0, 0.3726], ["Au", "2c", 0.5, 0.5, 0], ["Au", "4j", 0.5, 0, 0.1232]], "relaxed_in": "r²SCAN", "before_relaxation": {"source": "a calculated one from the Alexandria database", "space_group": "Immm", "cell": {"a": 3.734, "b": 4.058, "c": 16.071}, "sites": [["Pd", "4i", 0, 0, 0.253], ["Cu", "2a", 0, 0, 0], ["Cu", "4j", 0.5, 0, 0.3724], ["Au", "2c", 0.5, 0.5, 0], ["Au", "4j", 0.5, 0, 0.1232]]}}, "values": {"formation_energy_eV_per_atom": -0.088, "energy_above_hull_meV_per_atom": 40, "cohesive_energy_eV_per_atom": 3.86, "band_gap_eV": 0.0, "states_at_fermi_level_per_eV_per_atom": 0.39, "unenhanced_sommerfeld_coefficient_mJ_per_K2_per_mol_of_atoms": 0.92, "density_g_per_cm3": 14.06, "volume_Å3_per_atom": 14.68, "magnetic_order": "none", "formation_energy_with_spin_orbit_eV_per_atom": -0.098, "band_gap_with_spin_orbit_eV": 0.0, "states_at_fermi_level_with_spin_orbit_per_eV_per_atom": 0.4, "dimensions_of_bonding": 3, "is_polar": false, "nearest_neighbours_Å": {"Pd–Cu": 2.66, "Cu–Au": 2.7}, "neighbours": {"Pd": "4 Cu (2 at 2.66 and 2 at 2.80 Å), 4 Pd at 2.73 Å and 4 Au (2 at 2.77 and 2 at 2.79 Å) [cuboctahedron]", "Cu1": "8 Au (4 at 2.70 and 4 at 2.73 Å) and 4 Cu at 2.83 Å [cuboctahedron]", "Cu2": "4 Pd (2 at 2.66 and 2 at 2.80 Å), 6 Au (4 at 2.73 and 2 at 2.74 Å) and 2 Cu at 2.83 Å [cuboctahedron]", "Au1": "8 Cu (4 at 2.73 and 4 at 2.74 Å) and 4 Au at 2.78 Å [cuboctahedron]", "Au2": "6 Cu (2 at 2.70 and 4 at 2.73 Å), 4 Pd (2 at 2.77 and 2 at 2.79 Å) and 2 Au at 2.78 Å [cuboctahedron]"}, "lowest_mixture_of_other_formulas": [{"formula": "PdCu2Au", "space_group": "I4/mmm", "share_of_atoms": 0.682, "formation_energy_eV_per_atom": -0.14, "structure_is_from": "OQMD"}, {"formula": "Pd3Au8", "space_group": "C2/m", "share_of_atoms": 0.25, "formation_energy_eV_per_atom": -0.099, "structure_is_from": "Alexandria"}, {"formula": "PdCu3Au2", "space_group": "P4/nmm", "share_of_atoms": 0.068, "formation_energy_eV_per_atom": -0.115, "structure_is_from": "our own calculations"}], "energy_above_that_mixture_meV_per_atom": 40}, "notes_on_the_results": {"notes": ["No lower state came from starting with parallel spins."]}, "run_times": {"relaxation_and_ground_state": ["The learned potential PET-MAD, first guess at the structure, which DFT may not use (8 atoms): 9 s on 4 vCPUs (Intel Xeon).", "Our DFT code, r²SCAN single point, 5 runs (8 atoms): from 11 s (72 k-points, spin-polarised) to 28 s (800 k-points) on 4 vCPUs (AMD EPYC), summing to 86 s.", "Our DFT code, r²SCAN relaxation, 2 runs (8 atoms): 9 s (320 k-points, 5 steps) and 19 s (800 k-points, 6 steps) on 16 vCPUs (AMD EPYC).", "Our DFT code, r²SCAN single point with band energies (8 atoms, 384 k-points, bands at 296 k-points): 12 s on 16 vCPUs (AMD EPYC).", "Our DFT code, r²SCAN single point with density of states (8 atoms, 243 k-points, 1,944-point k-mesh for the density of states): 10 s on 16 vCPUs (AMD EPYC).", "Our DFT code, r²SCAN+SOC single point with density of states (8 atoms, 243 k-points, 1,944-point k-mesh for the density of states): 41 s on 16 vCPUs (AMD EPYC).", "Together these used 31 vCPU-minutes."]}}